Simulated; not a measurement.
{"formula": "(H3O)Al(H5O2)F5·2H2O", "space_group": "Pc", "property": "surface energy and band edges", "of": {"face": "(0 0 1)", "terminations": ["H, with F at 0.34 Å and 2 H at 0.58 Å beneath it as cut", "F, with H at 0.35 Å, OAlF at 0.60 Å, H at 0.86 Å, F at 1.23 Å and H at 2.08 Å beneath it as cut"]}, "method": {"name": "r²SCAN+rVV10 on a slab", "program": "dft"}, "notes": ["The slab's two sides differ, so its energy and stress are their means, and any pair of numbers is in the order of the terminations.", "The slab is bare and stoichiometric. A learned potential (PET-OMat) chose its cut.", "The remaining notes are on the crystal's structure and ground state.", "The gap in r²SCAN+rVV10 is typically 20 to 30% too narrow, by our tests."], "caution": "Some of these results are doubtful; see the notes after them.", "values": {"mean_surface_energy_J_per_m2": null, "ionisation_energy_eV": null, "electron_affinity_eV": null}, "structure": {"cell": {"a": 7.798, "b": 3.635, "c": 13.51, "beta": 108.46}, "sites": [["Al", "2a", -0.0009, 0.017, 0.0008], ["O", "2a", 0.1544, 0.3878, 0.7855], ["O", "2a", 0.4704, 0.3087, 0.1751], ["O", "2a", 0.5001, 0.3542, 0.4966], ["O", "2a", 0.5375, 0.3173, 0.8339], ["O", "2a", 0.8506, 0.3864, 0.216], ["H", "2a", 0.1671, 0.2188, 0.7307], ["H", "2a", 0.1678, 0.2412, 0.8497], ["H", "2a", 0.3463, 0.2109, 0.1543], ["H", "2a", 0.3911, 0.2003, 0.4792], ["H", "2a", 0.4849, 0.4365, 0.1142], ["H", "2a", 0.5065, 0.4831, 0.7632], ["H", "2a", 0.5217, 0.4548, 0.8956], ["H", "2a", 0.606, 0.1915, 0.519], ["H", "2a", 0.6623, 0.2133, 0.8515], ["H", "2a", 0.8336, 0.2431, 0.1509], ["H", "2a", 0.8326, 0.2178, 0.2692], ["H", "2a", 1.003, 0.4964, 0.251], ["F", "2a", 0.1501, 0.0231, 0.1316], ["F", "2a", 0.1887, 0.0199, 0.952], ["F", "2a", 0.8067, 0.0243, 0.0477], ["F", "2a", 0.8437, 0.0244, 0.8693], ["F", "2a", 0.9975, 0.4809, 0.4997]], "relaxed_in": "r²SCAN+rVV10", "starting_structure": "a calculated one from the Materials Project", "slab": {"atoms": 92, "thickness_A": 25.6, "surface_cell": {"a": 3.64, "b": 7.8, "gamma": 90.0}}}, "ground_state": {"method": "r²SCAN+rVV10", "program": "dft", "energy_above_hull_meV_per_atom": 0, "magnetic_order": "none"}, "notes_on_the_results": {"notes": ["As cut, the slab has an electric field inside, from a polar cut or from charge that passes between its sides, and it wasn't relaxed. Another termination of this face needn't have one. Such a field tilts a slab's levels, and makes its energy depend on its thickness. So its figures are unreliable, and none is given as a value.", "The cut breaks 3.5 Al–F (1.81 Å) bonds per nm², besides 3.5 H–F (1.56 Å) contacts and 3.5 H···O (1.59 Å) hydrogen bonds, for the two new faces together."], "on_the_method": {"known_error": "None applies, since it gives no value."}}, "run_times": {"this_property": ["The learned potential PET-OMat, first guess at the structure, which DFT may not use (46 atoms): 18 s on 4 vCPUs (AMD EPYC).", "The learned potential PET-OMat, screening and relaxations of candidate slabs, 7 runs: from 18 s (at most 128 atoms) to 25 min (at most 200 atoms, 8 faces) on 16 vCPUs, summing to 65 min.", "r²SCAN+rVV10 single point, 29 runs: from 10 s (46 atoms, 36 k-points) to 15 min (276 atoms, 28 k-points, cell with vacuum) on 16 vCPUs, summing to 68 min.", "r²SCAN+rVV10 relaxation in a fixed cell, 6 runs (cell with vacuum): from 75 s (92 atoms, 5 k-points, 21 steps) to 3.7 min (230 atoms, 6 k-points, 10 steps) on 16 vCPUs (Intel Xeon), summing to 13 min.", "r²SCAN+rVV10 single point with band energies, 4 runs: from 8 s (46 atoms, 18 k-points, bands at 1 k-point) to 5.3 min (230 atoms, 6 k-points, bands at 17 k-points, cell with vacuum) on 16 vCPUs (Intel Xeon), summing to 11 min.", "HSE06 single point with band energies (46 atoms, 18 k-points, bands at 1 k-point): 45 s on 16 vCPUs (Intel Xeon).", "HSE06 single point, 3 runs (cell with vacuum): from 74 s (138 atoms, 2 k-points) to 95 s (92 atoms, 4 k-points) on 16 vCPUs (Intel Xeon), summing to 4.3 min.", "Together these used 43 vCPU-hours.", "These runs were for 9 cuts of its faces together."]}}